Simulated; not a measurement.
{"formula": "Sr2Co3", "space_group": "P-3m1", "property": "magnetocrystalline anisotropy and orbital moments", "method": {"name": "r²SCAN with spin–orbit coupling, in the projected form, by second variation, summed by tetrahedra", "program": "dft", "known_error": "On 20 ferromagnetic metals in our tests, given their measured structures and orders, it had the measured easy direction for 16 and the anisotropy constant within a factor of two for 10, but another order can reverse its sign. r²SCAN has no unique form for spins that can tilt. On 60 random magnets with small cells, in the DFT code but with smearing, older PAW data and coarser k-meshes, the spin–orbit part in its multicollinear form, which we trust less, differed from the projected form's by a median of 21%, and had the other sign for 6. In the projected form, second variation came within 10% of self-consistent runs for 56 of the 58 of those that had both."}, "notes": ["The anisotropy is for 0 K, and includes the dipolar energy. We haven't tested the orbital moments against measurements.", "The remaining notes are on the crystal's structure and ground state.", "r²SCAN puts the magnetic metals Cr, Fe and Co too low in energy beside many of their compounds, so one that has been made can seem unstable, most of all where that element is among its competing phases.", "r²SCAN+rVV10 can give a metal moments that are too large, or that the real one lacks, and can choose the wrong order."], "caution": "The crystal's structure or ground state is in some doubt; see the notes after the results.", "values": {"anisotropy_constant_MJ_per_m3": 0.032, "anisotropy_energy_meV_per_magnetic_atom": 0.0084, "easy_axis": "c", "direction_is_clear_of_the_k_point_error": true, "orbital_moments_μB": {"spins along c": {"Sr": 0.0, "Co1": 0.068, "Co2": 0.068}, "spins along a": {"Sr": -0.003, "Co1": 0.074, "Co2": 0.077}}}, "structure": {"cell": {"a": 4.055, "c": 8.934}, "sites": [["Sr", "2d", "1/3", "2/3", 0.2858], ["Co", "1a", 0, 0, 0], ["Co", "2d", "1/3", "2/3", 0.9642]], "relaxed_in": "r²SCAN+rVV10", "starting_structure": "a calculated one from the Open Quantum Materials Database"}, "ground_state": {"method": "r²SCAN+rVV10", "program": "dft", "energy_above_hull_meV_per_atom": 106, "magnetic_order": "antiferromagnetic", "kind_of_order_is_decided_in_this_method": false}, "notes_on_the_results": {"notes": ["In the calculated order, spins are parallel out to 8.47 Å, and opposed in all of the Co2–Co2 pairs at 8.62 Å and in all of the Co1–Co2 pairs at 8.93 Å. An element's sites are numbered as they come in the structure. The real crystal's pattern can be another.", "Spin–orbit coupling is added to the collinear state by second variation. In r²SCAN the spin moments within atomic spheres are Sr ±0.05, Co1 ±1.84, Co2 ±1.78 μB.", "The easy axis is c. Spins at right angles to it, along a, cost 0.0084 meV per magnetic atom more, so K = 0.0317 MJ/m³, to within about 0.0111 from the k-points and how they are summed.", "In meV per magnetic atom, the energy along a less that along c is made of +0.085 from spin–orbit coupling in second variation with smearing, +0.006 from removing the smearing and −0.083 from the dipolar fields between the atoms (without a sample's shape). Half the change in each element's spin–orbit energy is Sr +0.011, Co +0.073. That splits what two elements cause together equally between them, and would add up to the first part if second order were exact.", "Orbital moments are means over a site's atoms, projected on orthogonalised (Löwdin) atomic orbitals, in second variation, and positive where parallel to the atom's spin.", "The dipolar part is summed over the spin density of the run without spin–orbit coupling. It leaves out each atom's field on itself, taking an atom to be all the points that lie nearest to it. With touching spheres as the atoms, it would be −0.086 meV per magnetic atom, in place of −0.083.", "In its projected form, r²SCAN sees the spin density only along the direction that is being tested, so a tilt of the spins away from that direction has no exchange field.", "The finest k-mesh has 1,800 points. The directions' energies are summed on it by tetrahedra, which have no smearing but converge more slowly with the k-mesh. The density, the spin and orbital moments and the elements' shares have a Gaussian smearing of 0.1 eV. The PAW data and the cutoff, of 561 eV, are the defaults of the DFT code.", "The remaining notes are on the crystal's structure and ground state.", "The magnetic order is undecided, since the lowest states are too close to rank with confidence."]}, "run_times": {"this_property": ["r²SCAN single point (10 atoms, 225 k-points, spin-polarised): 48 s on 4 vCPUs (Intel Xeon).", "NumPy and SciPy, dipolar sum over the spin density: 8 s on 4 vCPUs (Intel Xeon).", "r²SCAN single point with force-theorem magnetic anisotropy, continued from the converged state (10 atoms, 225 k-points, 1,800-point k-mesh for the non-self-consistent bands, spin-polarised): 7.6 min on 4 vCPUs (Intel Xeon).", "Together these used 34 vCPU-minutes."]}}